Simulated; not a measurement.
{"formula": "Pb9TiO11", "space_group": "P4", "property": "phonon spectrum", "method": {"name": "harmonic phonons by finite displacements in r²SCAN+rVV10", "program": "Our DFT code for the forces and phonopy 4.13 for the dynamical matrices, with our own scripts for the force constants, their interpolation and the sums", "known_error": "In our tests of r²SCAN, 11 of 136 crystals with a measured structure had an imaginary mode, and in 7 crystals whose lowest mode was at 20i to 73i cm⁻¹, VASP's lay within 9 cm⁻¹ of it. Those tests had phonopy's usual interpolation, and not this one, which hasn't been tested against measurement. It's least sure for the softest sound waves, which it can make too stiff or too soft, above all in layers, chains or molecules."}, "notes": ["The force constants are from frozen waves at 6 distinct wavevectors, on a superlattice that is at least 9 Å across.", "The LO–TO splitting is from Born charges and ε∞ found by perturbation theory in our DFT code with r²SCAN.", "The optical frequencies at Γ are without the shift of the longitudinal modes.", "The zone's boundary is listed only where a wave doubles the cell.", "A negative frequency is an imaginary one.", "The vibrations are calculated without spin–orbit coupling, which can shift them with such heavy atoms.", "The remaining notes are on the crystal's structure and ground state.", "The gap in r²SCAN+rVV10 is typically 20 to 30% too narrow, by our tests.", "With spin–orbit coupling a gap in r²SCAN+rVV10 is usually too narrow, so it needn't be nearer the real one than the gap without."], "caution": "Some of these results are doubtful; see the notes after them.", "structure": {"cell": {"a": 8.959, "c": 4.741}, "sites": [["Pb", "1a", 0, 0, 0], ["Pb", "4d", 0.1017, 0.3027, 0.5137], ["Pb", "4d", 0.1969, 0.6032, 0.0178], ["Ti", "1b", 0.5, 0.5, 0.7783], ["O", "1b", 0.5, 0.5, 0.1445], ["O", "2c", 0, 0.5, 0.7655], ["O", "4d", 0.1035, 0.8015, 0.756], ["O", "4d", 0.3024, 0.4041, 0.7497]], "relaxed_in": "r²SCAN+rVV10", "starting_structure": "a calculated one from the Alexandria database"}, "values": {"has_imaginary_modes": true, "most_imaginary_frequency_cm-1": -47, "most_imaginary_at": "A", "highest_frequency_cm-1": 806, "optical_frequencies_at_gamma_cm-1": [39, 44, 44, 46, 46, 57, 60, 60, 83, 83, 87, 88, 89, 89, 97, 97, 99, 110, 125, 127, 131, 131, 133, 145, 163, 163, 174, 208, 208, 210, 227, 256, 256, 286, 288, 303, 304, 304, 314, 314, 323, 333, 336, 343, 343, 358, 358, 375, 420, 420, 424, 440, 458, 458, 458, 530, 535, 535, 621, 750], "highest_longitudinal_frequency_at_gamma_cm-1": 755, "frequencies_at_zone_boundary_cm-1": {"A": [-47, 31, 34, 34, 49, 50, 50, 58, 63, 64, 64, 71, 72, 72, 79, 83, 91, 91, 110, 113, 113, 125, 125, 126, 138, 138, 142, 147, 172, 172, 173, 195, 216, 216, 270, 270, 273, 277, 308, 319, 319, 322, 325, 337, 337, 354, 358, 360, 360, 374, 374, 376, 403, 419, 427, 427, 452, 459, 524, 524, 532, 622, 806], "R": [-41, 33, 39, 40, 45, 48, 48, 56, 57, 58, 63, 65, 70, 74, 84, 88, 93, 97, 102, 105, 108, 116, 129, 135, 139, 140, 140, 152, 171, 173, 191, 197, 204, 219, 270, 270, 276, 289, 292, 302, 309, 309, 331, 340, 341, 347, 347, 357, 359, 371, 372, 393, 406, 417, 425, 442, 447, 456, 525, 525, 532, 625, 806], "Z": [-34, 36, 37, 37, 41, 45, 45, 52, 54, 54, 63, 78, 78, 83, 83, 84, 85, 95, 97, 103, 103, 127, 130, 136, 136, 140, 142, 154, 170, 170, 202, 202, 213, 224, 261, 261, 278, 290, 301, 308, 308, 316, 316, 319, 319, 331, 339, 339, 359, 359, 404, 404, 408, 428, 441, 443, 443, 452, 525, 525, 525, 630, 806], "X": [24, 26, 26, 32, 44, 45, 45, 56, 64, 66, 69, 71, 74, 76, 85, 88, 94, 97, 101, 101, 113, 117, 130, 131, 134, 139, 140, 162, 176, 181, 186, 193, 215, 220, 265, 278, 281, 291, 296, 301, 312, 335, 335, 341, 345, 345, 352, 363, 365, 370, 400, 420, 423, 434, 435, 451, 459, 473, 530, 535, 572, 624, 750], "M": [39, 39, 40, 41, 43, 43, 46, 50, 57, 57, 74, 78, 78, 80, 84, 85, 89, 89, 105, 109, 111, 126, 126, 126, 138, 138, 138, 172, 173, 173, 182, 204, 216, 216, 265, 265, 272, 276, 318, 323, 323, 329, 336, 336, 337, 354, 354, 359, 360, 393, 393, 396, 430, 431, 439, 439, 462, 481, 538, 545, 545, 626, 750]}, "dispersion_cm-1": {"(ζ, 0, 0)": {"ζ = 0": [0, 0, 0, 39, 44, 44, 46, 46, 57, 60, 60, 83, 83, 87, 88, 89, 90, 97, 97, 99, 110, 125, 127, 131, 132, 133, 145, 163, 174, 180, 208, 210, 224, 227, 256, 286, 288, 292, 303, 304, 312, 314, 323, 331, 333, 336, 343, 357, 358, 375, 415, 420, 424, 440, 449, 458, 458, 460, 530, 535, 576, 621, 750], "ζ = 1/4*": [13, 16, 32, 36, 38, 44, 45, 51, 57, 62, 63, 79, 82, 84, 86, 88, 93, 95, 96, 101, 114, 120, 128, 131, 133, 136, 143, 163, 174, 181, 186, 214, 220, 225, 257, 277, 289, 297, 298, 302, 308, 324, 330, 333, 341, 342, 348, 359, 360, 372, 410, 417, 426, 437, 442, 452, 459, 469, 530, 535, 574, 622, 750], "ζ = 1/2": [24, 26, 26, 32, 44, 45, 45, 56, 64, 66, 69, 71, 74, 76, 85, 88, 94, 97, 101, 101, 113, 117, 130, 131, 134, 139, 140, 162, 176, 181, 186, 193, 215, 220, 265, 278, 281, 291, 296, 301, 312, 335, 335, 341, 345, 345, 352, 363, 365, 370, 400, 420, 423, 434, 435, 451, 459, 473, 530, 535, 572, 624, 750]}, "(ζ, ζ, 0)": {"ζ = 0": [0, 0, 0, 39, 44, 44, 46, 46, 57, 60, 60, 83, 83, 87, 88, 89, 90, 97, 97, 99, 110, 125, 127, 131, 132, 133, 145, 163, 174, 180, 208, 210, 224, 227, 256, 286, 288, 292, 303, 304, 312, 314, 323, 331, 333, 336, 343, 357, 358, 375, 415, 420, 424, 440, 449, 458, 458, 460, 530, 535, 576, 621, 750], "ζ = 1/4*": [20, 23, 29, 38, 45, 46, 49, 54, 57, 59, 62, 75, 81, 83, 86, 88, 92, 94, 100, 103, 113, 120, 126, 131, 135, 137, 142, 170, 172, 177, 185, 201, 221, 228, 256, 275, 283, 288, 305, 312, 319, 325, 331, 333, 338, 343, 350, 359, 369, 371, 407, 413, 423, 430, 442, 452, 459, 475, 530, 540, 565, 624, 750], "ζ = 1/2": [39, 39, 40, 41, 43, 43, 46, 50, 57, 57, 74, 78, 78, 80, 84, 85, 89, 89, 105, 109, 111, 126, 126, 126, 138, 138, 138, 172, 173, 173, 182, 204, 216, 216, 265, 265, 272, 276, 318, 323, 323, 329, 336, 336, 337, 354, 354, 359, 360, 393, 393, 396, 430, 431, 439, 439, 462, 481, 538, 545, 545, 626, 750]}, "(0, 0, ζ)": {"ζ = 0": [0, 0, 0, 39, 44, 44, 46, 46, 57, 60, 60, 83, 83, 87, 88, 89, 89, 97, 97, 99, 110, 125, 127, 131, 131, 133, 145, 163, 163, 176, 208, 208, 211, 227, 256, 256, 286, 289, 303, 304, 304, 314, 314, 323, 333, 337, 343, 343, 358, 358, 420, 420, 424, 440, 442, 458, 458, 462, 530, 535, 535, 641, 755], "ζ = 1/4*": [10, 27, 27, 36, 41, 42, 48, 49, 54, 58, 60, 79, 82, 86, 87, 87, 87, 96, 98, 102, 103, 126, 129, 132, 135, 136, 143, 165, 165, 171, 203, 208, 211, 226, 258, 259, 284, 288, 303, 306, 307, 314, 315, 320, 326, 332, 340, 342, 359, 359, 414, 415, 424, 428, 442, 448, 451, 456, 527, 529, 529, 634, 782], "ζ = 1/2": [-34, 36, 37, 37, 41, 45, 45, 52, 54, 54, 63, 78, 78, 83, 83, 84, 85, 95, 97, 103, 103, 127, 130, 136, 136, 140, 142, 154, 170, 170, 202, 202, 213, 224, 261, 261, 278, 290, 301, 308, 308, 316, 316, 319, 319, 331, 339, 339, 359, 359, 404, 404, 408, 428, 441, 443, 443, 452, 525, 525, 525, 630, 806]}}, "density_of_states": {"bin_width_cm-1": 50, "percent_of_modes": [10, 18, 14, 7, 4, 7, 13, 7, 9, 3, 4, 0, 2, 0, 0, 1, 0], "percent_imaginary": 0.8}, "mean_frequency_cm-1": null, "zero_point_energy_meV_per_atom": null, "vibrational_entropy_J_per_K_mol_atoms": null, "isochoric_heat_capacity_J_per_K_mol_atoms": null}, "ground_state": {"method": "r²SCAN+rVV10", "program": "our DFT code", "energy_above_hull_meV_per_atom": 64, "magnetic_order": "none"}, "notes_on_the_results": {"notes": ["For the interpolation, each force constant, apart from the dipoles' part, which is summed by Ewald's method, is shared among its pair's periodic images, with weights that fall as the seventh power of their distance, and the shares are then adjusted to meet Born and Huang's conditions of rotational invariance and zero stress. That leaves the modes at the superlattice's own wavevectors as they were calculated.", "There are imaginary modes at 3 of the 6 wavevectors that were calculated. The lowest calculated mode is 47i cm⁻¹ at A. It has 53% of its kinetic energy on Pb, 29% on Ti and 18% on O. So the crystal would distort at 0 K, unless zero-point motion prevents it. Heat can make such a structure stable, which harmonic phonons can't show.", "The sums over the modes don't count as values, since they need every mode to be real. With every imaginary mode, which is 0.8% of all, taken as a real one of the same size, the sums over the zone give a mean frequency of 239 cm⁻¹, a zero-point energy of 44.5 meV per atom, and at 298 K an entropy of 31.2 and a heat capacity of 21.6 J/(K·mol of atoms). The lowest gap in the spectrum runs from 233 to 255 cm⁻¹.", "The dispersion's lines are in the reciprocal axes of the conventional cell, and run from Γ up to the wave that doubles the primitive cell. A point with * is interpolated, which is least sure for the lowest branches, and can make a real mode imaginary, or an imaginary one real. At ζ = 0 the longitudinal modes have their shift for that direction. On a superlattice under 10 Å across, a low mode with * can be off by half or more, as one was in our test of HfVGe."]}, "run_times": {"this_property": ["Our DFT code, r²SCAN+rVV10 single point (21 atoms, 64 k-points): 30 s on 4 vCPUs (AMD EPYC).", "Our DFT code, r²SCAN+rVV10 single point, 149 runs: from 12 s (21 atoms, 64 k-points) to 41 s (42 atoms, 32 k-points) on 16 vCPUs (AMD EPYC), summing to 73 min.", "Our DFT code, r²SCAN DFPT permittivity and Born charges with their ground state (21 atoms, 54 k-points, further k-points of its own for the field's response): 18 s on 16 vCPUs (AMD EPYC).", "phonopy, phonon spectrum and thermal properties from given force constants (21 atoms): 4 s on 4 vCPUs (AMD EPYC).", "phonopy, phonon spectrum and thermal properties from given force constants (21 atoms): 34 s on 1 vCPU (Intel Xeon).", "phonopy, phonon density of states from given force constants (21 atoms): 7 s on 1 vCPU (Intel Xeon).", "phonopy, phonon dispersion from given force constants (21 atoms): 1 s on 1 vCPU (Intel Xeon).", "Together these used 20 vCPU-hours."]}}